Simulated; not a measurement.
{"material": "amorphous SiO₂/largely crystalline HfO₂ with an oxide layer of Eu, at 3.6×10¹⁴ cations/cm²", "family": "thinner and thicker dipole layers between amorphous silica and largely crystalline hafnia", "design": {"dopant": "Eu", "codopant": null, "share": 50, "cations": 4}, "added_cations_1e14_per_cm2": {"Eu": 3.63}, "method": "Learned potentials made this structure. NEP89 quenched the two films, and PET-MAD relaxed them, and then, with every mass set to 25 u, melted the middle of the stack at 5000 K, held it at 3200 K for 4.5 ps, cooled it to 1400 K in 9 ps and then to 100 K, and relaxed it. r²SCAN in VASP at 420 eV (PAW, Γ point, dipole correction) then relaxed it for up to 12 steps, towards 0.12 eV/Å. Atoms tagged 0 stayed where the potentials put them, and those tagged 2 moved as one body. A threshold shift is the vacuum step of a blank, which is the same stack with a layer of HfO₂, less this stack's. The learned potential is poor for open 4f shells, so it melted Y in place of Eu, and only the DFT relaxation tells the two apart. There Eu is trivalent, with its 4f electrons held in the core, so their levels are left out of the gap. Our DFT code has no PAW file of Eu, Gd or Yb with 4f in the core, so VASP calculated these cells. The undoped ones are our DFT code's. The blank's layer has as many cations as this one. What HSE06 adds to the blank is taken from a blank with eight. No cell was tested for whether bonds still join the silica to the hafnia.", "check_against_measurements": "At this dose the method failed its check. With La, Al and Y, mean shifts from the blank were 0.165 V off, where predicting no shift gives 0.166, though the three came out in the measured order. From the stack with no layer, which wasn't the check's zero, they were 0.05 V off. The measured values were interpolated or scaled from other doses, and the other elements and quantities are unchecked at this one. No measured shift was compared for Eu.", "limits": "There is no silicon channel, gate metal or fixed charge, and the layer was put at the interface by hand. The potentials have no explicit long-range electrostatics. PET-MAD's energies favour large dipoles more than r²SCAN's do, so it probably exaggerates differences between layers. The slab's free faces can set its gap. The melt's height is fixed by an assumed volume for each oxide, which the added thickness mostly repeats.", "note": "This is one small glass. Its step scatters from glass to glass by 0.6 to 1.2 V, depending on the layer, so only the mean of many is a prediction. A state's shares are of its weight inside VASP's PAW spheres, and another division would give other shares.", "zero_of_the_shifts": "The blank only adds HfO₂ to HfO₂, which should shift nothing, yet its vacuum step lies 0.21 ± 0.05 V from that of the stack with no layer, for an unknown cause. So the zero of these shifts is unsure by about that much, and those from the blank were mostly more negative than the measured ones.", "threshold_shift_of_all_cells_V": {"mean": -0.26, "standard_error": 0.078, "cells": 127, "mean_from_the_stack_with_no_layer": -0.049}, "r2SCAN": {"vacuum_step_hafnia_less_silica_eV": -2.721, "slab_gap_eV": 1.382, "highest_filled_state_shares": {"Si": 0.02, "O": 0.98, "Hf": 0.0, "Eu": 0.0}, "lowest_empty_state_shares": {"Si": 0.0, "O": 0.14, "Hf": 0.85, "Eu": 0.01}, "threshold_shift_V": 1.135, "largest_force_left_eV_per_angstrom": 0.21, "dopants": {"Eu": {"effective_coordination_number": 4.75, "oxygen_bond_angstrom": 2.261, "share_of_its_oxygens_on_Si": 0.45, "share_of_its_oxygens_on_Hf": 0.7}}, "Si_O_Si_bridges": 42, "oxygens_on_one_Si": 11, "O_O_bonds": 0}, "structure_from_the_learned_potentials": {"cell_angstrom": [10.5, 10.5, 28.0], "elements": "Si Si Si Si O Si O O O O O O O O Si O Si O O O O Si Si O Si O Si Si O Si O Si O O Si O O Si Si O Si O O O Si O Si O O O O O O O O Si O O O Si O O O O O O Si O O O Si O O O O Hf Hf Hf O O Hf O Hf O Hf O O Hf O O Hf Hf O O Hf Hf O O Hf Hf O O O O Hf O O Hf O Hf O O Hf O O O O O O O Hf O O O O Hf Hf O O O O O Hf Hf O O O O O O O O Hf Hf O O Eu O Eu Eu O O O Eu", "tags": "1011010101001010100110011001000000101001000111001101111100101101010111101222222221111221111221211111112211122121212122121112112122111222121222221111111111", "positions_angstrom": [[5.37, 2.77, 12.006], [0.029, 0.477, 6.279], [3.138, 4.937, 11.858], [1.463, 0.883, 9.979], [0.359, 4.674, 5.64], [9.51, 2.603, 11.047], [9.82, 3.483, 7.662], [6.975, 9.89, 11.934], [0.684, 6.24, 7.849], [9.548, 9.544, 12.37], [0.181, 1.954, 5.627], [3.672, 9.9, 7.931], [10.365, 7.304, 10.307], [10.15, 7.222, 5.65], [4.57, 4.002, 9.514], [7.643, 7.976, 5.728], [10.094, 6.578, 8.995], [6.54, 6.491, 7.527], [8.519, 3.264, 5.359], [5.156, 10.396, 9.997], [2.673, 7.856, 16.64], [5.299, 6.483, 8.538], [2.772, 0.63, 7.329], [2.272, 0.555, 11.34], [8.482, 10.314, 11.509], [7.267, 3.893, 7.581], [9.726, 9.904, 8.8], [4.066, 7.452, 15.888], [4.418, 3.445, 8.03], [9.18, 8.419, 6.155], [9.658, 9.838, 5.479], [4.358, 3.107, 6.46], [4.987, 6.878, 5.448], [2.139, 1.494, 8.558], [0.304, 4.563, 13.264], [1.559, 10.446, 6.487], [4.545, 8.999, 12.193], [0.732, 6.16, 6.219], [6.57, 6.749, 5.938], [5.121, 7.954, 9.199], [3.713, 6.039, 6.111], [9.44, 8.628, 7.774], [3.912, 6.239, 7.714], [5.345, 2.901, 10.413], [5.155, 9.517, 8.577], [3.497, 6.507, 12.187], [8.556, 4.02, 8.536], [9.779, 0.637, 7.723], [4.309, 3.984, 12.578], [10.236, 6.001, 13.554], [2.232, 6.563, 5.718], [0.347, 2.047, 10.391], [5.508, 5.323, 9.627], [8.669, 1.448, 11.868], [8.512, 3.252, 9.957], [5.46, 10.253, 11.534], [7.074, 5.351, 5.288], [8.817, 5.601, 8.859], [9.772, 3.642, 12.31], [9.993, 3.36, 6.05], [1.739, 4.553, 12.524], [6.364, 9.798, 7.632], [3.708, 4.437, 5.762], [0.668, 10.007, 9.539], [3.584, 1.677, 6.371], [3.949, 8.13, 14.367], [7.146, 3.866, 5.956], [3.193, 4.461, 10.307], [3.835, 0.56, 14.591], [8.583, 10.127, 9.907], [4.569, 7.503, 12.952], [5.812, 2.971, 5.726], [3.654, 2.768, 18.202], [0.687, 6.581, 22.659], [7.691, 6.581, 22.652], [4.19, 10.462, 21.182], [5.939, 2.627, 22.282], [7.69, 10.464, 21.183], [5.94, 4.097, 20.889], [9.442, 6.626, 20.696], [9.439, 2.626, 22.289], [7.408, 4.268, 15.151], [5.379, 1.366, 15.428], [0.341, 7.852, 17.924], [0.96, 9.344, 16.637], [5.941, 6.625, 20.696], [9.44, 4.098, 20.898], [4.214, 4.215, 17.015], [2.222, 0.254, 16.9], [0.727, 2.543, 18.087], [9.439, 6.59, 18.593], [7.69, 5.212, 21.179], [7.686, 3.774, 22.709], [5.262, 7.8, 16.962], [0.69, 5.214, 21.185], [7.684, 3.946, 17.324], [4.217, 5.65, 18.862], [7.756, 7.848, 18.234], [0.396, 3.951, 16.693], [2.432, 1.262, 18.584], [9.563, 10.342, 16.996], [6.607, 3.355, 12.876], [2.436, 1.378, 20.7], [2.439, 9.35, 20.898], [9.512, 1.361, 18.454], [0.652, 0.189, 19.111], [8.294, 8.432, 15.385], [0.688, 10.464, 21.185], [5.942, 1.374, 20.699], [5.736, 4.787, 14.23], [2.436, 6.628, 20.701], [7.084, 1.116, 14.595], [4.19, 5.213, 21.18], [9.386, 5.242, 17.038], [4.191, 6.579, 22.655], [6.054, 5.195, 17.152], [9.439, 9.349, 20.893], [4.19, 3.772, 22.708], [4.24, 0.303, 19.093], [5.94, 9.346, 20.892], [6.041, 1.273, 18.616], [7.705, 0.083, 18.954], [9.14, 2.623, 16.564], [0.689, 1.332, 22.66], [7.689, 5.39, 19.033], [7.737, 9.397, 16.935], [2.44, 2.626, 22.285], [0.533, 5.39, 19.079], [7.688, 9.023, 22.71], [0.686, 9.024, 22.71], [2.215, 4.813, 16.905], [4.272, 5.875, 15.459], [6.035, 6.646, 18.492], [2.438, 7.877, 22.286], [4.19, 9.021, 22.709], [0.69, 3.774, 22.712], [7.837, 2.597, 18.812], [7.69, 1.331, 22.659], [6.043, 0.067, 16.913], [4.189, 1.33, 22.654], [2.44, 4.099, 20.896], [9.439, 1.377, 20.702], [5.94, 7.875, 22.282], [9.439, 7.875, 22.282], [4.627, 3.343, 15.182], [0.276, 3.66, 14.652], [2.215, 6.553, 18.422], [0.932, 9.159, 14.658], [8.469, 2.616, 14.176], [9.664, 8.041, 13.809], [5.963, 2.651, 17.124], [5.864, 6.609, 13.257], [5.102, 1.188, 12.291], [2.613, 10.077, 13.287]]}, "structure_after_r2SCAN": {"cell_angstrom": [10.5, 10.5, 28.0], "elements": "Si Si Si Si O Si O O O O O O O O Si O Si O O O O Si Si O Si O Si Si O Si O Si O O Si O O Si Si O Si O O O Si O Si O O O O O O O O Si O O O Si O O O O O O Si O O O Si O O O O Hf Hf Hf O O Hf O Hf O Hf O O Hf O O Hf Hf O O Hf Hf O O Hf Hf O O O O Hf O O Hf O Hf O O Hf O O O O O O O Hf O O O O Hf Hf O O O O O Hf Hf O O O O O O O O Hf Hf O O Eu O Eu Eu O O O Eu", "tags": "1011010101001010100110011001000000101001000111001101111100101101010111101222222221111221111221211111112211122121212122121112112122111222121222221111111111", "positions_angstrom": [[5.366, 2.582, 11.926], [0.029, 0.477, 6.279], [3.09, 4.7, 11.84], [1.454, 0.837, 9.93], [0.359, 4.674, 5.64], [9.453, 2.517, 10.983], [9.82, 3.483, 7.662], [7.01, 9.645, 11.89], [0.684, 6.24, 7.849], [9.633, 9.626, 12.307], [0.181, 1.954, 5.627], [3.672, 9.9, 7.931], [10.278, 7.242, 10.377], [10.15, 7.222, 5.65], [4.568, 3.941, 9.514], [7.643, 7.976, 5.728], [10.08, 6.593, 8.99], [6.54, 6.491, 7.527], [8.519, 3.264, 5.359], [5.161, 10.318, 10.014], [2.222, 7.313, 16.265], [5.299, 6.483, 8.538], [2.772, 0.63, 7.329], [2.275, 0.491, 11.271], [8.461, 10.243, 11.448], [7.267, 3.893, 7.581], [9.726, 9.904, 8.8], [3.673, 6.937, 15.633], [4.418, 3.445, 8.03], [9.18, 8.419, 6.155], [9.658, 9.838, 5.479], [4.358, 3.107, 6.46], [4.987, 6.878, 5.448], [2.139, 1.494, 8.558], [0.296, 4.261, 13.321], [1.559, 10.446, 6.487], [4.602, 8.738, 12.141], [0.732, 6.16, 6.219], [6.57, 6.749, 5.938], [5.097, 7.93, 9.22], [3.713, 6.039, 6.111], [9.44, 8.628, 7.774], [3.912, 6.239, 7.714], [5.34, 2.775, 10.346], [5.173, 9.486, 8.548], [3.448, 6.284, 12.063], [8.556, 4.02, 8.536], [9.779, 0.637, 7.723], [4.296, 3.773, 12.512], [10.246, 5.71, 13.594], [2.232, 6.563, 5.718], [0.276, 1.928, 10.341], [5.462, 5.295, 9.632], [8.51, 1.377, 11.714], [8.487, 3.265, 9.949], [5.472, 10.037, 11.524], [7.074, 5.351, 5.288], [8.817, 5.601, 8.859], [9.768, 3.443, 12.291], [9.993, 3.36, 6.05], [1.742, 4.277, 12.587], [6.384, 9.723, 7.63], [3.708, 4.437, 5.762], [0.679, 9.941, 9.505], [3.584, 1.677, 6.371], [3.8, 7.778, 14.232], [7.146, 3.866, 5.956], [3.142, 4.266, 10.282], [3.612, 0.12, 14.35], [8.552, 10.045, 9.86], [4.539, 7.228, 12.853], [5.812, 2.971, 5.726], [3.317, 2.01, 17.721], [0.358, 5.826, 22.281], [7.361, 5.826, 22.274], [3.861, 9.707, 20.804], [5.61, 1.872, 21.904], [7.36, 9.709, 20.805], [5.61, 3.342, 20.511], [9.113, 5.87, 20.318], [9.11, 1.871, 21.911], [7.319, 3.715, 15.046], [5.23, 0.907, 15.03], [-0.044, 7.199, 17.594], [0.563, 8.709, 16.286], [5.612, 5.87, 20.318], [9.111, 3.342, 20.52], [3.904, 3.585, 16.714], [1.784, -0.339, 16.486], [0.445, 1.872, 17.997], [9.077, 5.969, 18.236], [7.361, 4.457, 20.801], [7.356, 3.019, 22.331], [4.729, 7.193, 16.876], [0.361, 4.459, 20.807], [7.379, 3.298, 17.076], [3.965, 4.85, 18.538], [7.41, 7.145, 17.777], [0.132, 3.402, 16.722], [2.112, 0.536, 18.204], [9.202, 9.731, 16.656], [6.595, 3.162, 12.791], [2.107, 0.622, 20.322], [2.109, 8.595, 20.52], [9.207, 0.684, 18.134], [0.337, -0.582, 18.74], [7.989, 7.879, 14.972], [0.358, 9.709, 20.807], [5.612, 0.619, 20.321], [5.659, 4.453, 14.225], [2.107, 5.873, 20.323], [7.025, 0.618, 14.407], [3.86, 4.458, 20.802], [9.039, 4.633, 16.782], [3.862, 5.824, 22.277], [5.772, 4.644, 16.682], [9.11, 8.594, 20.515], [3.861, 3.017, 22.33], [3.91, -0.435, 18.728], [5.611, 8.591, 20.514], [5.71, 0.557, 18.236], [7.35, -0.661, 18.609], [8.968, 2.044, 16.436], [0.36, 0.576, 22.282], [7.325, 4.692, 18.702], [7.42, 8.785, 16.536], [2.11, 1.871, 21.907], [0.217, 4.671, 18.664], [7.359, 8.268, 22.332], [0.357, 8.269, 22.332], [1.973, 4.201, 16.678], [3.901, 5.38, 15.191], [5.706, 5.982, 18.148], [2.109, 7.121, 21.908], [3.861, 8.266, 22.331], [0.361, 3.019, 22.334], [7.502, 1.844, 18.508], [7.361, 0.576, 22.281], [5.756, -0.526, 16.495], [3.86, 0.575, 22.276], [2.11, 3.344, 20.518], [9.11, 0.622, 20.324], [5.611, 7.12, 21.904], [9.109, 7.12, 21.904], [4.514, 2.876, 14.89], [0.177, 3.28, 14.646], [1.934, 5.986, 18.078], [0.571, 8.619, 14.346], [8.453, 2.158, 14.016], [9.334, 7.648, 13.248], [5.668, 2.051, 16.86], [5.788, 6.288, 13.252], [5.156, 0.997, 12.31], [2.286, 9.68, 13.054]]}, "run_times": ["melt and quench of 2 cells with the learned potential PET-MAD, 64 runs (154 atoms): 1,886 to 5,614 s each on 4 vCPUs (AMD EPYC, Intel Xeon).", "r²SCAN relaxation in VASP, 127 runs (154 atoms): 874 to 3,984 s each on 16 vCPUs (AMD EPYC, Intel Xeon).", "HSE06 single point in VASP, 4 runs (154 atoms): 1,485 to 1,872 s each on 16 vCPUs (AMD EPYC, Intel Xeon)."]}